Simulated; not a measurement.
{"fragment": "N2", "formula": "N2", "covered_by": "(Cp)*, 3 in the cell, or 1.9 a nm²", "abbreviations": {"Cp": "cyclopentadienyl, C5H5"}, "face": "Rh(111)", "about": "Part of a network of reactions for the thermal atomic layer deposition of Rh on itself. The slab was cut from the crystal at rev-vdW-DF2's lattice (a = 3.811 Å), and is 6.6 Å thick, with its lowest 50% of atoms held. In rev-vdW-DF2's tests of this slab with Cl, CO and an adatom, a finer k-mesh than the energies' moved an energy of adsorption by up to 0.01 eV (0.6%), a wider cell (where the site was the same) by 0.04 eV (2.1%), and more held layers by 0.06 eV (3.0%), where the percentages are of those energies' mean size. The clean slab has no moment in rev-vdW-DF2, but r²SCAN+rVV10 has a magnetic state that is 3 meV an atom lower, which isn't used.", "method": "Plane-wave PAW DFT in our DFT code. rev-vdW-DF2 made the structures and vibrations, from starts that learned potentials proposed, and r²SCAN+rVV10, optB88-vdW and RPBE are single points on those structures. optB88-vdW is close kin to rev-vdW-DF2, so their agreement shows little. RPBE has no dispersion, so it binds large fragments too weakly, to the slab and to each other. A star marks what is adsorbed. Energies are electronic, with no zero-point energy unless they say so. PET-MAD ran with D3 dispersion. The slab is Rh100, with its lowest 50 atoms held, in a cell of 1.57 nm² by 22.5 Å, with a dipole correction. Its k-mesh is 2×2 shifted for structures and 3×3 for energies, which are extrapolated from a Gaussian smearing of 0.2 eV. Each energy had a search for lower electronic states. rev-vdW-DF2's also tested for a magnet, and the other methods have spin only where it found one. In a bond or a structure the slab's atoms are marked (s) and the layer's (l), and z is from the slab's highest atom under the layer alone. Atoms count as bonded within 1.22 times the sum of their covalent radii plus 0.1 Å, and hollows of different stacking aren't told apart. Wavenumbers are with the slab held still, so by the reduced mass the stretch of a bond to one of its atoms is too low, by up to about half where that atom is much the lighter. The layer is held still too, so the stretch of a heavy atom's bond to one of its light atoms can be several times too low. The layer's copies are spectators, and whatever the equation names is added to them. Every structure has that same count, which stay whole on the slab but are arranged anew, and its energy is taken against the layer alone, as its own search arranged it, which needn't be the lowest way. What is added can squeeze the spectators into the rest of a small cell, which can cost more than on a wide face at this coverage. Only a metal atom that is added, bare or in a complex, may bond to spectators, and not if one of its ligands is their like. Any other bond to one counts as another species, and so as another step. Whether such a layer would form, or last at a process's temperature, isn't tested here.", "the_layer_alone_in_rev-vdW-DF2": {"copies_by_their_bonds": {"C to 1 Rh (×5)": 3}}, "known_errors": ["Against 9 binding energies of H, O and small molecules on Ru, Rh and Ir, derived from measurements, the mean absolute error was 0.33 eV (29% of the mean size) in rev-vdW-DF2, 0.49 (43%) in r²SCAN+rVV10, 0.33 (29%) in optB88-vdW and 0.29 (25%) in RPBE. In rev-vdW-DF2, all of them were too strong. RPBE's error is mostly that of NH₃ and two alkanes, which it binds too weakly or not at all. In rev-vdW-DF2, 7 differences between them of over 0.2 eV (0.61 on average) were 25% off, and 100% had the right sign. So rev-vdW-DF2 missed our pass mark (0.2 eV and 25%, with differences under 50% off and 85% right in sign). Trends between faces are barely tested. No measured case had a halogen, a precursor or a large ligand, or was on Mo or a compound.", "That check is of clean faces. Among spectators only two values were checked, water's binding among O on Ru and CO's barrier to burning among O on Rh (with 0.44 of a layer, against the measured 0.5), and the mean absolute error was 0.18 eV (20% of the mean size) in rev-vdW-DF2, 0.33 (37%) in r²SCAN+rVV10, 0.18 (21%) in optB88-vdW and 0.27 (30%) in RPBE. These are too few for a pass.", "A lower arrangement may exist. A fragment that is no step's reactant has seldom had such a start.", "Of 161 random states and tops on covered faces, a search twice as long from another seed found one lower by over 0.1 eV for 29 (18%), by 1.12 eV at most, and only a higher one for 25. It found one for 1 of the 2 that had none.", "In 14 random cases with no spin in the narrower cells, VASP's r²SCAN+rVV10 gave the saddles' heights over their two ends within 0.008 eV of this program's on average (1.0% of their mean size), and 0.04 eV at worst."], "search": "The learned potential PET-MAD relaxed 73 starts, and then 32 changes to the lowest. Another learned potential relaxed the lowest again. DFT relaxed 4 of the proposed structures.", "reaction": "N2(g) → N2*", "its_energy_eV": {"covered": {"rev-vdW-DF2": -0.63, "r²SCAN+rVV10": -0.72, "optB88-vdW": -0.64, "RPBE": -0.14, "range": "0.58 eV, 109% of their mean size (0.09 eV without RPBE)", "signs": "agree"}, "clean": {"rev-vdW-DF2": -0.64, "r²SCAN+rVV10": -0.76, "optB88-vdW": -0.63, "RPBE": -0.21}}, "rise_from_the_clean_face_eV": {"rev-vdW-DF2": 0.01, "r²SCAN+rVV10": 0.03, "optB88-vdW": -0.01, "RPBE": 0.07, "range": "0.08 eV, of values near zero (0.04 eV without RPBE)", "signs": "too near zero to tell"}, "in_rev-vdW-DF2": {"bonded": "N to 1 Rh", "bonded_on_the_clean_face": "N to 1 Rh", "bonds_to_the_slab_Å": {"N2–Rh(s)": [1.91]}, "own_bonds_Å": {"N1–N2": 1.12}, "bader_charge_e": -0.24, "bader_charges_e": {"N1": 0.0, "N2": -0.24}, "work_function_eV": {"the_layer_alone": 4.02, "with_it": 4.14}, "wavenumbers_cm-1": "61 62 340 341 354 2126", "to_the_nearest_spectators_Å": ["N2–H(l) 4.74", "N2–H(l) 4.75", "N2–H(l) 4.76"], "structure_Å": "N1 0.00 0.00 3.05; N2 0.00 0.01 1.93; Rh(s) 0.01 0.01 0.02; H(l) -3.31 3.37 2.37; H(l) 3.34 3.37 2.37; H(l) -4.58 -1.19 2.37"}, "notes": ["Some of the clean face's values are from a cell of another width."], "run_times": ["a search for a fragment's layers with the learned potential PET-MAD (160 atoms): 1,438 s on 16 vCPUs (AMD EPYC).", "anneals by molecular dynamics, and relaxations with a learned potential, and not DFT (130 atoms): 100 s on one shared H100.", "relaxations with a learned potential, and not DFT, 2 runs (130 to 132 atoms): 1 s each on one shared H100.", "rev-vdW-DF2 relaxation of a slab in our DFT code, 9 runs (130 to 132 atoms): 118 to 508 s each on 16 vCPUs (AMD EPYC, Intel Xeon).", "rev-vdW-DF2 single point on a slab in our DFT code, with a search for lower electronic states, 4 runs (130 to 132 atoms): 82 to 1,306 s each on 16 vCPUs (AMD EPYC, Intel Xeon).", "a search for a fragment's poses with the learned potential PET-MAD (102 atoms): 152 s on 16 vCPUs (AMD EPYC).", "a search for a fragment's poses among spectators with the learned potential PET-MAD (132 atoms): 456 s on 16 vCPUs (Intel Xeon).", "r²SCAN+rVV10 single point on a slab in our DFT code, with a search for lower electronic states, 2 runs (130 to 132 atoms): 442 to 467 s each on 16 vCPUs (AMD EPYC, Intel Xeon).", "optB88-vdW single point on a slab in our DFT code, with a search for lower electronic states, 2 runs (130 to 132 atoms): 140 to 192 s each on 16 vCPUs (AMD EPYC, Intel Xeon).", "RPBE single point on a slab in our DFT code, with a search for lower electronic states, 2 runs (130 to 132 atoms): 123 to 176 s each on 16 vCPUs (AMD EPYC, Intel Xeon).", "rev-vdW-DF2 force constants of an adsorbate by finite differences in our DFT code (132 atoms): 431 s on 16 vCPUs (Intel Xeon)."]}